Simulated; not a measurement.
{"formula": "ZrSn2", "space_group": "Fddd", "property": "orbital make-up of the electronic states", "method": {"name": "r²SCAN, with Löwdin's projections of the states", "program": "our DFT code", "known_error": "In our tests on 61 crystals, our DFT code and VASP agreed within 0.05 eV on a centre and 1 point on a share nine times in ten, but another choice of orbitals often changes a share by 10 to 60% of itself, and typically moves a centre by 0.1 eV, or by 0.3 for an early metal's d and 0.7 for a metal's p."}, "notes": ["Our DFT code projects the states on free atoms' orbitals, made orthogonal by Löwdin's method, and our own script averages over energy, so counts and shares are approximate.", "A shell's centre is the mean energy of the middle 80% of its filled states, over all its element's atoms, and its marks are the means around their 10% and 90% points. Its count includes its share of the bonds, so a formally empty shell has one too.", "Energies are from the Fermi level, and states are counted down to −17 eV. A shell may have gaps between its marks, so its centre is a mean and needn't be a level. Weight in a distant band can pull a mark far out, and the centre too.", "Densities of states are of both spins, and are converged to about 5%, except beside narrow peaks and in dips. Those at the Fermi level are averaged over about 0.1 eV, so beside a steep edge they take in its tail.", "The rest of the states lies in shells that aren't named, such as most elements' outer s, or in no orbital, as between the atoms. Most metals' empty p shells aren't projected on, so their neighbours' counts and shares take in part of that weight.", "These states are calculated without spin–orbit coupling, which would split Sn 5p."], "caution": "The crystal's structure or ground state is in some doubt; see the notes after the results.", "structure": {"origin_choice": 2, "cell": {"a": 5.686, "b": 9.666, "c": 9.954}, "sites": [["Zr", "8a", 0.125, 0.125, 0.125], ["Sn", "16f", 0.125, 0.456, 0.125]], "relaxed_in": "r²SCAN", "starting_structure": "a calculated one from the Materials Project"}, "values": {"filled_shells": {"Zr 4d": {"electrons_per_atom": 3.3, "centre_eV": -1.8, "lower_mark_eV": -5.8, "upper_mark_eV": -0.4}, "Sn 5s": {"electrons_per_atom": 1.4, "centre_eV": -7.35, "lower_mark_eV": -10.1, "upper_mark_eV": -3.1}, "Sn 5p": {"electrons_per_atom": 2.6, "centre_eV": -3.11, "lower_mark_eV": -7.8, "upper_mark_eV": -0.9}}, "states_at_the_fermi_level_per_eV_per_atom": 0.34, "mean_states_per_eV_per_atom_in_ranges_from_the_fermi_level": {"−1.5 to 0 eV": 0.69, "−0.3 to 0 eV": 0.4, "0 to 0.3 eV": 0.29, "0 to 1.5 eV": 0.45}, "shares_at_the_fermi_level_percent": {"Zr 4d": 64, "Sn 5p": 29, "Sn 5s": 4, "the rest": 3}, "states_at_the_fermi_level_per_eV_per_atom_of_its_element": {"Zr 4d": 0.65, "Sn 5s": 0.019, "Sn 5p": 0.15}}, "ground_state": {"method": "r²SCAN", "program": "our DFT code", "energy_above_hull_meV_per_atom": 0, "magnetic_order": "none"}, "notes_on_the_results": {"notes": ["Within 1.5 eV of the Fermi level the density of states, per eV and atom and averaged over about 0.1 eV, is highest (0.99) at −1.25 eV. It stays above half of that from −2.78 to −0.48 eV. Within 1.5 eV of the Fermi level it is lowest (0.28) at +0.30 eV.", "The remaining notes are on the crystal's structure and ground state.", "Learned potentials relaxed some other structures of this formula and put them higher, and DFT didn't calculate them, so one may still be lower."]}, "run_times": {"this_property": ["Our DFT code, r²SCAN single point with density of states (6 atoms, 8×8×8 k-mesh, 15×15×15 k-mesh for the density of states): 10 s on 16 vCPUs (AMD EPYC)."]}}